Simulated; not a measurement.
{"formula": "BaFe(AsO4)2", "space_group": "C2/m", "property": "band gap", "method": {"name": "HSE06, without phonons or spin–orbit coupling", "program": "dft", "known_error": "In our tests on 44 magnetic insulators of 3d metals, HSE06 missed the measured gap, mostly an edge of absorption, by 0.7 eV on average, and was usually too wide."}, "notes": ["Whether the gap is direct is judged in the zone of the magnetic cell, which is twice as large as the crystal's primitive cell and folds its bands.", "The remaining notes are on the crystal's structure and ground state.", "r²SCAN+U can choose the wrong magnetic order, or give one to a crystal that really has none."], "values": {"band_gap_eV": 1.69, "gap_type": "indirect", "least_direct_gap_eV": 1.73, "sizes_of_the_largest_moments_within_atomic_spheres_μB": {"Fe": 3.35}}, "structure": {"cell": {"a": 7.966, "b": 5.458, "c": 7.868, "beta": 96.43}, "sites": [["Ba", "2a", 0, 0, 0], ["Fe", "2c", 0, 0, 0.5], ["As", "4i", 0.3781, 0, 0.7026], ["O", "4i", 0.2302, 0, 0.5268], ["O", "4i", 0.3148, 0, 0.8967], ["O", "8j", 0.0009, 0.247, 0.3134]], "relaxed_in": "r²SCAN+U (U = 2.5 eV on Fe)", "starting_structure": "a calculated one, made by putting other elements into a structure from the Materials Project or the Crystallography Open Database and relaxing it with the learned potential PET-OMat"}, "ground_state": {"method": "r²SCAN+U", "program": "dft", "energy_above_hull_meV_per_atom": 65, "band_gap_eV": 0.61, "magnetic_order": "antiferromagnetic"}, "run_times": {"this_property": ["HSE06 single point with band energies (24 atoms, 30 k-points, bands at 11 k-points, spin-polarised): 1.9 min on 16 vCPUs (AMD EPYC)."]}}